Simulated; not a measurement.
{"formula": "BaCu10P4", "space_group": "C2/m", "property": "orbital make-up of the electronic states", "method": {"name": "r²SCAN, with Löwdin's projections of the states", "program": "our DFT code", "known_error": "In our tests on 61 crystals, our DFT code and VASP agreed within 0.05 eV on a centre and 1 point on a share nine times in ten, but another choice of orbitals often changes a share by 10 to 60% of itself, and typically moves a centre by 0.1 eV, or by 0.3 for an early metal's d and 0.7 for a metal's p."}, "notes": ["Our DFT code projects the states on free atoms' orbitals, made orthogonal by Löwdin's method, and our own script averages over energy, so counts and shares are approximate.", "A shell's centre is the mean energy of the middle 80% of its filled states, over all its element's atoms, and its marks are the means around their 10% and 90% points. Its count includes its share of the bonds, so a formally empty shell has one too.", "Energies are from the Fermi level, and states are counted down to −12 eV, or −17 for Ba 5p and P 3p. A shell may have gaps between its marks, so its centre is a mean and needn't be a level. Weight in a distant band can pull a mark far out, and the centre too.", "Densities of states are of both spins, and are converged to about 5%, except beside narrow peaks and in dips. Those at the Fermi level are averaged over about 0.1 eV, so beside a steep edge they take in its tail.", "The rest of the states lies in shells that aren't named, such as most elements' outer s, or in no orbital, as between the atoms. Most metals' empty p shells aren't projected on, so their neighbours' counts and shares take in part of that weight.", "The empty d shell of Ba is projected on for the shares, and not for the counts.", "The d shell of Ba is wide enough to take in part of the neighbours' states, so its weight at the Fermi level can be too high.", "These states are calculated without spin–orbit coupling, which would split Ba 5p."], "values": {"filled_shells": {"Ba 5p": {"electrons_per_atom": 6.0, "centre_eV": -13.39, "lower_mark_eV": -14.1, "upper_mark_eV": -11.0}, "Cu 3d": {"electrons_per_atom": 9.7, "centre_eV": -3.27, "lower_mark_eV": -4.8, "upper_mark_eV": -2.0}, "P 3p": {"electrons_per_atom": 4.4, "centre_eV": -4.19, "lower_mark_eV": -6.9, "upper_mark_eV": -0.8}}, "states_at_the_fermi_level_per_eV_per_atom": 0.23, "mean_states_per_eV_per_atom_in_ranges_from_the_fermi_level": {"−1.5 to 0 eV": 0.44, "−0.3 to 0 eV": 0.27, "0 to 0.3 eV": 0.19, "0 to 1.5 eV": 0.2}, "shares_at_the_fermi_level_percent": {"P 3p": 42, "Cu 3d": 32, "Ba 5d": 4, "the rest": 21}, "states_at_the_fermi_level_per_eV_per_atom_of_its_element": {"Ba 5d": 0.15, "Cu 3d": 0.11, "P 3p": 0.37}}, "structure": {"cell": {"a": 23.469, "b": 3.816, "c": 9.573, "beta": 94.06}, "sites": [["Ba", "4i", 0.1424, 0, 0.2847], ["Cu", "4i", 0.0496, 0, 0.5772], ["Cu", "4i", 0.0586, 0, 0.9467], ["Cu", "4i", 0.1529, 0, 0.6515], ["Cu", "4i", 0.1678, 0, 0.9295], ["Cu", "4i", 0.2764, 0, 0.9324], ["Cu", "4i", 0.2861, 0, 0.4629], ["Cu", "4i", 0.2829, 0, 0.1964], ["Cu", "4i", 0.4012, 0, 0.2243], ["Cu", "4i", 0.4664, 0, 0.8811], ["Cu", "4i", 0.4734, 0, 0.6156], ["P", "4i", 0.0071, 0, 0.2377], ["P", "4i", 0.2487, 0, 0.686], ["P", "4i", 0.3794, 0, 0.9913], ["P", "4i", 0.3918, 0, 0.4607]], "relaxed_in": "r²SCAN", "starting_structure": "a calculated one from the Materials Project"}, "ground_state": {"method": "r²SCAN", "program": "our DFT code", "energy_above_hull_meV_per_atom": 28, "magnetic_order": "none"}, "notes_on_the_results": {"notes": ["Within 1.5 eV of the Fermi level the density of states, per eV and atom and averaged over about 0.1 eV, is highest (0.59) at the lower end of that range. Within 1.5 eV of the Fermi level it is lowest (0.14) at +0.40 eV."]}, "run_times": {"this_property": ["Our DFT code, r²SCAN single point with density of states, 2 runs (30 atoms, 400 k-points, 2,023-point k-mesh for the density of states): 7.8 to 9.3 min each on 16 vCPUs (AMD EPYC).", "Of these, the runs added for the analysis of the shells (methods run: r²SCAN) used 2.1 vCPU-hours.", "Of these, the runs added for the analysis of the Fermi level (methods run: r²SCAN) used 2.5 vCPU-hours.", "A calculation may also rest on runs that weren't added for it."]}}